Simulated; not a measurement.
{"formula": "CaCu6O8", "space_group": "Fm-3m", "property": "magnetic ordering temperature, exchange couplings and magnons", "method": {"name": "r²SCAN linear response, with a classical Monte Carlo", "program": "The DFT code and UppASD 6.0.2"}, "notes": ["These values belong to the calculated collinear order, which may well not be the real one, and another order would have others.", "The spins are turned slightly, with all the electrons free to relax, and the energy is mapped on E = −Σ J e·e over pairs of unit vectors, so a positive J favours parallel spins.", "The model leaves out anisotropy, which can hold a collinear order against a small gain.", "The Curie–Weiss temperature is much rougher than an ordering temperature, and can have the wrong sign where couplings compete.", "A coupling's neighbours are the number of such pairs that an atom of its first site has, on average.", "The remaining notes are on the crystal's structure and ground state.", "Without a U, r²SCAN can turn an insulating oxide or halide with moments into a metal.", "r²SCAN can give a metal moments that are too large, or that the real one lacks, and can choose the wrong order."], "caution": "Some of these results are doubtful; see the notes after them.", "structure": {"cell": {"a": 9.156}, "sites": [["Ca", "4a", 0, 0, 0], ["Cu", "24d", 0, 0.25, 0.25], ["O", "32f", 0.1458, 0.1458, 0.1458]], "relaxed_in": "r²SCAN", "starting_structure": "a calculated one from the Materials Project"}, "values": {"curie_temperature_K": null, "mean_field_temperature_K": null, "curie_weiss_temperature_K": 35, "model_keeps_the_order": false, "magnon_bandwidth_meV": null, "mean_spins_with_what_they_induce_μB": {"Cu": 0.55}, "chief_couplings": [{"pair": "Cu–Cu", "distance_Å": 3.24, "neighbours": 2.67, "spins": "parallel", "J_meV": 6.2}, {"pair": "Cu–Cu", "distance_Å": 3.24, "neighbours": 2.67, "spins": "parallel", "J_meV": 3.45}, {"pair": "Cu–Cu", "distance_Å": 3.24, "neighbours": 2.67, "spins": "opposed", "J_meV": -2.02}, {"pair": "Cu–Cu", "distance_Å": 4.58, "neighbours": 6, "spins": "33% opposed", "J_meV": {"from": 0.18, "to": 1.49}}, {"pair": "Cu–Cu", "distance_Å": 5.61, "neighbours": 16, "spins": "33% opposed", "J_meV": {"from": -2.72, "to": 0.36}}, {"pair": "Cu–Cu", "distance_Å": 6.47, "neighbours": 12, "spins": "parallel", "J_meV": {"from": -5.43, "to": 5.94}}, {"pair": "Cu–Cu", "distance_Å": 7.24, "neighbours": 8, "spins": "33% opposed", "J_meV": -0.55}, {"pair": "Cu–Cu", "distance_Å": 7.24, "neighbours": 8, "spins": "33% opposed", "J_meV": -0.26}, {"pair": "Cu–Cu", "distance_Å": 8.56, "neighbours": 32, "spins": "33% opposed", "J_meV": {"from": -0.08, "to": 0.35}}, {"pair": "Cu–Cu", "distance_Å": 9.16, "neighbours": 6, "spins": "parallel", "J_meV": {"from": -1.36, "to": 0.35}}]}, "ground_state": {"method": "r²SCAN", "program": "dft", "energy_above_hull_meV_per_atom": 78, "magnetic_order": "ferrimagnetic", "kind_of_order_is_decided_in_this_method": false}, "notes_on_the_results": {"notes": ["An oxide or a halide without a gap is often a false metal, whose couplings can be far from the real crystal's.", "In this calculation it is a metal. The moment on O (0.13 μB) counts as induced, and not as a spin. Induced moments are by Hirshfeld's partitioning.", "All of one atom's couplings add up to: Cu +30.5 meV. In such a sum each counts as positive where it favours this order. The model fades them out between 12 and 24 Å, and each sum is of the faded ones, though the chief couplings are given whole. Pairs that the crystal's symmetry relates have different couplings in this order, which no Heisenberg model on a rigid lattice would give. One cause may be that the order strains the cell, so that the pairs' lengths differ from those listed by up to 0.04 Å. The couplings are therefore averaged, and then add up to: Cu +4.30 meV. In the model, parallel spins lie 2.5 meV per spin below this order, with the structure held.", "Cooled in UppASD, the model ends in a spiral or canted state, 7.7 meV per spin below this order. That gain is 78.2% of the cooled state's energy. In that state the Cu–Cu pairs at 3.24 Å that are opposed in this order have a mean cosine of +0.48, and the Cu–Cu pairs at 5.61 Å that are parallel in this order have a mean cosine of 0.00. That is for the averaged couplings. With those that were calculated, a small turn lowers this order's energy markedly, so a canted state or another order may lie lower.", "In a classical Monte Carlo (UppASD) the cooled state orders at 49 K, against 80 K in mean field. Since that state isn't the collinear order that was calculated, neither of its temperatures is given as a value. Couplings from small turns may not hold so far from the calculated order, so they suggest only that turning some spins would lower it. Moments this small change their size as they turn, which the model leaves out, so the temperatures may be wrong by a factor of two or more. In a ferrimagnet the Curie–Weiss temperature describes only the susceptibility far above the transition, and says little about the transition itself.", "The response is on a k-mesh of 512 points, with a smearing of 0.1 eV.", "A metal's distant couplings converge slowly. In our test on 142 metals of up to 16 atoms, by the force theorem, a k-mesh 1.5 times as fine, with the couplings faded out by 36 Å, changed the mean-field temperature by a median 1%. It changed those stiffnesses and magnon speeds that we would give as values by a median 3%, and one in ten by over 14%, and it reversed the order's stability against small turns in 9 of the metals.", "The remaining notes are on the crystal's structure and ground state.", "The magnetic order is undecided, since the lowest states are too close to rank with confidence.", "In its magnetic order, a distortion strains the crystal by up to 0.5% and shifts atoms by up to 0.03 Å, which is averaged out in the structure that is given."]}, "run_times": {"this_property": ["r²SCAN single point (15 atoms, 72 k-points, spin-polarised, light settings): 14 s on 4 vCPUs (Intel Xeon).", "r²SCAN single point with exchange couplings (15 atoms, 8×8×8 k-mesh, spin-polarised): 5.2 min on 16 vCPUs (Intel Xeon).", "UppASD, classical Heisenberg Monte Carlo temperature scan with the model's ground state (6 spins and 5,422 couplings per cell, supercells of some thousands of spins): 6.2 min on 4 vCPUs (AMD EPYC).", "Together these used 1.8 vCPU-hours."]}}